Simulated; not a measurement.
{"formula": "LuAg4", "space_group": "I4/m", "property": "plasma frequency and Fermi velocity", "method": {"name": "r²SCAN", "program": "The DFT code and BoltzTraP2 26.3.1", "known_error": "In our tests on 28 metals, its plasma frequencies missed the measured ones by 13% in the median and were mostly too high, most of all in the magnets Fe and FeSn, at 1.7 and 2.6 times the measured."}, "notes": ["BoltzTraP2 interpolated the bands from 352 irreducible k-points. The sums over the Fermi surface are at 300 K, without spin–orbit coupling. The plasma frequency is Drude's, unscreened. All electrons are taken to have one mean free path λ, which isn't calculated. Correlations that make electrons heavier are left out."], "values": {"plasma_frequency_eV": 4.94, "rms_fermi_velocity_1e5_m_per_s": 7.32, "resistivity_times_mean_free_path_1e-16_ohm_m2": 16.0, "lowest_plasma_frequency_eV": 4.89, "highest_plasma_frequency_eV": 5.03, "resistivity_times_mean_free_path_along_best_axis_1e-16_ohm_m2": 14.7, "resistivity_times_mean_free_path_along_worst_axis_1e-16_ohm_m2": 16.7}, "structure": {"cell": {"a": 6.707, "c": 4.137}, "sites": [["Lu", "2a", 0, 0, 0], ["Ag", "8h", 0.1964, 0.4023, 0]], "relaxed_in": "r²SCAN", "starting_structure": "a measured one from the Crystallography Open Database"}, "ground_state": {"method": "r²SCAN", "program": "dft", "energy_above_hull_meV_per_atom": 0, "magnetic_order": "none"}, "notes_on_the_results": {"notes": ["The plasma frequency is 4.89 eV in the ab plane and 5.03 along c, with a root mean square of 4.94. On their own k-mesh, these sums have 0.32 states per eV and atom at the Fermi level.", "The resistivity times λ is 16.7 × 10⁻¹⁶ Ω m² in the ab plane and 14.7 along c, with a harmonic mean of 16.0."]}, "run_times": {"this_property": ["r²SCAN single point with band energies, 3 runs (5 atoms, 500 k-points): from 13 s (bands at 112 k-points) to 19 s (bands at 320 k-points) on 4 vCPUs (AMD EPYC), summing to 47 s.", "BoltzTraP2, band interpolation and Boltzmann transport, 2 runs (5 atoms, 4 bands): 10 s (112 irreducible k-points) and 12 s (352 irreducible k-points) on 4 vCPUs (AMD EPYC).", "Together these used 4.6 vCPU-minutes."]}}